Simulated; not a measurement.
{"formula": "Y2Pd3ZnSn4", "space_group": "P-4m2", "property": "Mössbauer parameters", "of": {"nucleus": "119Sn"}, "method": {"name": "r²SCAN", "program": "dft", "known_error": "In our tests its isomer shifts missed 27 measured ones by 0.12 mm/s on average, and its splittings were typically a quarter off, and too large for tin(II)."}, "notes": ["The parameters are for atoms at rest. Velocities are for the γ ray of 23.87 keV. The splitting has the sign of eQVzz, for the excited level's tabulated quadrupole moment Q of −132 mb (Stone, IAEA, INDC(NDS)-0833, 2021). A site's number counts its element's sites in the structure's order.", "The isomer shift is against CaSnO₃ or SnO₂, from the density at the nucleus by a straight line that is fitted to the measured shifts of 27 sites. How well it ranks similar crystals hasn't been tested.", "Spin–orbit coupling is left out, which can move the gradients at and beside Sn. In our tests it moved some heavy elements' by next to nothing, and Bi's in Bi₂Se₃ by over half."], "structure": {"cell": {"a": 4.298, "c": 11.625}, "sites": [["Y", "2g", 0, 0.5, 0.2408], ["Pd", "1a", 0, 0, 0], ["Pd", "2g", 0, 0.5, 0.6407], ["Zn", "1b", 0.5, 0.5, 0], ["Sn", "1c", 0.5, 0.5, 0.5], ["Sn", "1d", 0, 0, 0.5], ["Sn", "2g", 0, 0.5, 0.8621]], "relaxed_in": "r²SCAN", "starting_structure": "a guess, made by putting other elements into a known structure and scaling its cell"}, "values": {"sites": {"Sn1": {"isomer_shift_mm_per_s": 1.68, "quadrupole_splitting_mm_per_s": 0.91, "Vzz_1e21_V_per_m2": -11.0, "asymmetry": 0, "Vzz_axis": "along c"}, "Sn2": {"isomer_shift_mm_per_s": 1.69, "quadrupole_splitting_mm_per_s": 0.84, "Vzz_1e21_V_per_m2": -10.1, "asymmetry": 0, "Vzz_axis": "along c"}, "Sn3": {"isomer_shift_mm_per_s": 1.63, "quadrupole_splitting_mm_per_s": -0.24, "Vzz_1e21_V_per_m2": 2.7, "asymmetry": 0.6, "Vzz_axis": "at right angles to c"}}, "mean_isomer_shift_mm_per_s": 1.66}, "ground_state": {"method": "r²SCAN", "program": "dft", "energy_above_hull_meV_per_atom": 55, "magnetic_order": "none"}, "notes_on_the_results": {"notes": ["By Löwdin's projections, Sn1's valence shell holds 1.33 s and 2.84 p electrons, of which the p orbital along the axis of Vzz holds 1.11 electrons, and the two across it 0.87 each on average; Sn2's valence shell holds 1.34 s and 2.84 p electrons, of which the p orbital along the axis of Vzz holds 1.11 electrons, and the two across it 0.87 each on average; Sn3's valence shell holds 1.41 s and 3.36 p electrons, of which the p orbital along the axis of Vzz holds 1.16 electrons, and the two across it 1.10 each on average. These counts move charge from anions to cations, so they compare only between sites with like neighbours, and to about 0.03 electron. In our tests such counts followed large changes of a gradient, but not always those of about 10%. In a few test crystals an s electron was worth about +3.6 mm/s of shift, and a p electron −0.4."]}, "run_times": {"this_property": ["r²SCAN single point with electric field gradients (10 atoms, 1,960 k-points): 57 s on 16 vCPUs (Intel Xeon).", "r²SCAN single point with electric field gradients (10 atoms, 864 k-points): 79 s on 4 vCPUs (Intel Xeon).", "r²SCAN single point (10 atoms, 384 k-points): 75 s on 4 vCPUs (Intel Xeon).", "Together these used 25 vCPU-minutes."]}}